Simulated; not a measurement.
{"series": "Knocking atoms off a rearranged form of amorphous HfO₂ with F, then modified (O replaced by 2 F: 4 in the cell, or 3.3 per nm²), along the normal", "what_changes": "the kicked atoms", "about": "These values are gathered from the members' own records, and the series may have further members that aren't given here. A pair of members is compared in the methods that have both. The methods disagree on it if two put it in opposite orders, each by more than any stated margin, and it's otherwise too close to tell if one is within that margin. Signs are counted likewise. A percentage is null where the mean size is within the margin. Agreement between methods doesn't show that they're right.", "quantities": [{"quantity": "the least kick that takes it off, in eV", "methods_and_checks": ["Molecular dynamics in r²SCAN in VASP, on few k-points, with each threshold found to within 3%. Where surfaces are compared, each has one site, chosen for its few bonds to the host, and beside a foreign atom if any is. It needn't be the easiest site. A group's atoms all get the same velocity, and the threshold for a recoil of just one of them could be quite different. A sample was searched again in other functionals. Three thresholds in r²SCAN were checked against electron-beam damage. A threshold's largest part is the energy to free an atom, which was checked by 24 elements' cohesive energies, without zero-point or spin–orbit terms. In r²SCAN those are a mean of 0.36 eV (6%) off, and the differences between elements 0.51 eV (25%), of which 94% have the right sign. The three thresholds meet the marks that were set beforehand, and those differences miss theirs, of 20%. Neither check has a surface of this sort, so it's unchecked."], "members": [{"member": "HfF from atom 62, with 6 bonds to F", "note": "HfF₅ leaves. Its own record lists doubts.", "r²SCAN": 15.8}, {"member": "HfF from atom 77, with 6 bonds to F and O", "note": "HfF₅ leaves. Its own record lists doubts.", "r²SCAN": 15.0}, {"member": "HfF₅ from atom 77, with 6 bonds to F, Hf and O", "note": "Its own record lists doubts.", "r²SCAN": 15.7}]}, {"quantity": "the frozen removal energy, in eV", "methods_and_checks": ["In VASP, on few k-points. The energy to take the kicked atoms far away with every atom frozen, theirs and the slab's, as single points on the r²SCAN structure. The slab and the free atoms are each neutral, and each the lowest that a few starting spins led to. The other methods start from r²SCAN's electronic states, and only rVV10 has long-range dispersion. Nothing relaxes, so it's more than a desorption energy. It can't be measured."], "members": [{"member": "HfF from atom 62, with 6 bonds to F", "note": "Its own record lists doubts.", "r²SCAN": 22.43, "r²SCAN+rVV10": 22.72, "PBEsol": 21.5, "RPBE": 19.49, "HSE06": 23.12}, {"member": "HfF from atom 77, with 6 bonds to F and O", "note": "Its own record lists doubts.", "r²SCAN": 21.73, "r²SCAN+rVV10": 22.05, "PBEsol": 20.93, "RPBE": 18.87, "HSE06": 22.32}, {"member": "HfF₅ from atom 77, with 6 bonds to F, Hf and O", "note": "Its own record lists doubts.", "r²SCAN": 14.56, "r²SCAN+rVV10": 15.12, "PBEsol": 13.56, "RPBE": 11.24, "HSE06": 14.49}], "agreement": {"margin": 0.1, "all methods": {"on_each_member's_sign": {"agree": 3, "disagree": 0}, "on_each_pair's_order": {"agree": 3, "disagree": 0}}, "r²SCAN+rVV10 against r²SCAN": {"on_each_member's_sign": {"agree": 3, "disagree": 0}, "on_each_pair's_order": {"agree": 3, "disagree": 0}, "mean_difference": 0.39, "mean_absolute_difference_as_percent_of_the_mean_size": 2.0, "mean_absolute_difference_in_changes_between_members_as_percent_of_their_mean_size": 3.4}, "PBEsol against r²SCAN": {"on_each_member's_sign": {"agree": 3, "disagree": 0}, "on_each_pair's_order": {"agree": 3, "disagree": 0}, "mean_difference": -0.91, "mean_absolute_difference_as_percent_of_the_mean_size": 4.6, "mean_absolute_difference_in_changes_between_members_as_percent_of_their_mean_size": 2.5}, "RPBE against r²SCAN": {"on_each_member's_sign": {"agree": 3, "disagree": 0}, "on_each_pair's_order": {"agree": 3, "disagree": 0}, "mean_difference": -3.04, "mean_absolute_difference_as_percent_of_the_mean_size": 15.5, "mean_absolute_difference_in_changes_between_members_as_percent_of_their_mean_size": 5.8}, "HSE06 against r²SCAN": {"on_each_member's_sign": {"agree": 3, "disagree": 0}, "on_each_pair's_order": {"agree": 3, "disagree": 0}, "mean_difference": 0.403, "mean_absolute_difference_as_percent_of_the_mean_size": 2.3, "mean_absolute_difference_in_changes_between_members_as_percent_of_their_mean_size": 9.7}}}]}